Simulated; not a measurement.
{"material": "ZrPt₃ on Si(111)", "family": "metallic compounds on silicon and germanium", "design": {"semiconductor": "Si", "face": "(111)", "contact": "ZrPt3"}, "name": "ZrPt₃ on Si(111)", "semiconductor": "Si", "semiconductor_face": "(111)", "contact": "ZrPt3", "contact_structure": "relaxed from COD 1522858", "contact_space_group": "Pm-3m", "spin": "none, so any magnetic order is left out", "terminating_element": null, "segregated_element": null, "method": "Periodic cells of alternating semiconductor and contact, each with two interfaces and its own orientation of the contact, which takes the strain. The learned potential PET-MAD chose each cell's endings and arrangement. Our DFT code then relaxed all but the semiconductor's middle in r²SCAN (PAW, 480 eV). A barrier joins r²SCAN's Fermi level to the bulk's HSE06 band edges through the electrostatic potential in that middle, with spin–orbit coupling in the valence edge. It and the interface energy are means of the cell's two interfaces. The interface energy is against the bulk semiconductor and the strained contact, whose strain energy is the learned potential's, at the chemical potentials given, which are in the middle of any range that is left free, and against the pure element for any added atoms. That with no reservoir has each cell at the potentials that favour it least, of those that the two crystals allow. A relaxation has settled once its forces are under 0.12 eV/Å and the next step promises under 0.03 eV, or once they are under 0.35 eV/Å and two steps have gained under 0.03 eV.", "check_against_measurements": {"summary": "This method failed its comparison with measurements on such contacts. Against published barriers of 12 compound contacts on Si and Ge, half of them sputtered nitrides and most with one reading, it was 0.30 eV off (root mean square). The difference between two contacts was 0.36 eV off, which is worse than the 0.26 eV of predicting none, and had the right sign in only 7 of 18 pairs that differ by 0.2 eV or more. Three of the nitrides, including the worst miss, had an amorphous layer at the interface, which the calculation lacks, but it fails without them too. SiGe and interface energies are unchecked. So these values are this method's, and aren't known to be a real contact's.", "properties": {}}, "notes": ["every interface is clean and at 0 K; the search lets the outer 3 to 4 Å of each crystal mix, which for a reactive metal can take up most or all of the contact, as that may be only 11 Å thick", "the search is short and can miss the lowest arrangement, and the barriers have no image lowering or band bending", "the k-mesh is shifted to leave out the zone's centre, so states at a band's very edge aren't sampled; a negative barrier means that the Fermi level lies in the band, and its size is rough", "VASP supplied the band edges' small steps from the k-mesh to the true extrema, and the spin–orbit shift"], "caution": "Some of these results are doubtful; see the notes after them.", "electron_barrier_eV": 0.61, "hole_barrier_eV": 0.51, "hse06_band_gap_eV": 1.12, "interface_energy_J_per_m2": 0.48, "interface_energy_with_no_reservoir_J_per_m2": 0.82, "values_are": "means over the cells", "cells_without_a_result": 0, "barrier_standard_error_eV": 0.09, "barrier_standard_error_is": "from these cells' scatter", "chemical_potentials_against_the_elements_eV": {"Si": 0.0, "Zr": -2.22, "Pt": -0.74}, "cells": [{"contact_face": "(110)", "contact_strains_percent": [4.6, -6.3], "area_angstrom2": 89.7, "formula": "Pt57Si109Zr16", "electron_barrier_eV": 0.73, "hole_barrier_eV": 0.39, "interface_energy_J_per_m2": -0.09, "rough_electron_barriers_at_the_semiconductors_upper_and_lower_faces_from_the_field_in_its_middle_eV": [0.61, 0.86], "depth_of_the_deepest_atom_whose_bonding_differs_from_the_bulks_angstrom": 3.9, "k_mesh": [4, 2, 1], "largest_force_eV_per_angstrom": 0.067, "relaxation_settled": true, "thickest_mixed_layer_angstrom": 3.5, "contact_atoms": 73, "contact_atoms_over_3.6_angstrom_from_the_semiconductors": 26, "structure_from_the_learned_potential": {"lattice_angstrom": [[0.0, 6.662, 0.0], [-13.463, -3.331, 0.0], [0.887, -0.887, 36.92]], "species": ["Pt", "Pt", "Pt", "Pt", "Pt", "Pt", "Pt", "Pt", "Pt", "Zr", "Zr", "Zr", "Pt", "Pt", "Zr", "Si", "Si", "Pt", "Si", "Si", "Pt", "Si", "Si", "Si", "Si", "Pt", "Pt", "Pt", "Si", "Si", "Pt", "Pt", "Pt", "Pt", "Si", "Si", "Si", "Si", "Si", "Si", "Si", "Si", "Si", "Si", "Si", "Si", "Si", "Si", "Si", "Si", "Si", "Si", "Si", "Si", "Si", "Si", "Si", "Si", "Si", "Si", "Si", "Si", "Si", "Si", "Si", "Si", "Si", "Si", "Si", "Si", "Si", "Si", "Si", "Si", "Si", "Si", "Si", "Si", "Si", "Si", "Si", "Si", "Si", "Si", "Si", "Si", "Si", "Si", "Si", "Si", "Si", "Si", "Si", "Si", "Si", "Si", "Si", "Si", "Si", "Si", "Si", "Si", "Si", "Si", "Si", "Si", "Si", "Si", "Si", "Si", "Si", "Si", "Si", "Si", "Si", "Si", "Si", "Si", "Si", "Si", "Si", "Si", "Si", "Si", "Si", "Pt", "Pt", "Pt", "Pt", "Pt", "Pt", "Pt", "Pt", "Si", "Si", "Si", "Si", "Si", "Pt", "Si", "Pt", "Zr", "Pt", "Si", "Si", "Pt", "Pt", "Zr", "Zr", "Zr", "Pt", "Pt", "Pt", "Pt", "Pt", "Pt", "Pt", "Pt", "Pt", "Pt", "Pt", "Pt", "Zr", "Zr", "Zr", "Zr", "Pt", "Pt", "Pt", "Pt", "Pt", "Pt", "Pt", "Pt", "Pt", "Pt", "Pt", "Pt", "Zr", "Zr", "Zr", "Zr"], "cartesian_positions_angstrom": [[-9.495, -2.214, -15.051], [-11.142, -0.126, -14.956], [-4.191, 5.022, -14.933], [-5.924, 0.478, -14.964], [-0.943, 0.807, -14.869], [-2.511, 2.958, -14.839], [-12.813, 2.027, -14.852], [-7.635, 2.434, -14.509], [-10.359, 2.219, -13.505], [-1.832, 5.314, -13.388], [-8.871, -0.071, -13.467], [-4.766, 2.714, -13.414], [-6.508, 4.951, -13.395], [-0.152, 3.033, -13.237], [-11.593, -2.1, -12.97], [-4.453, -0.186, -13.028], [-8.604, 3.8, -12.813], [-2.514, 1.238, -12.525], [-12.507, 1.709, -12.45], [-6.633, 1.074, -12.479], [-4.472, 4.766, -11.348], [-0.38, 1.929, -11.065], [-10.19, 1.68, -11.101], [-9.751, -1.157, -11.013], [-6.866, -1.707, -10.98], [-0.427, 6.279, -10.853], [-11.931, 0.022, -10.721], [-1.91, 3.653, -10.663], [-3.691, 2.168, -10.627], [-2.807, -0.406, -10.544], [-7.986, 0.411, -10.597], [-5.972, 2.546, -10.567], [-8.62, 3.35, -10.41], [-11.35, -2.771, -10.098], [-0.019, 6.636, -8.416], [-3.727, 0.048, -8.314], [-11.582, 0.047, -8.31], [-1.917, 3.379, -8.293], [-5.789, 3.324, -8.276], [-7.699, 0.048, -8.251], [-9.65, 3.316, -8.172], [-5.732, 1.106, -7.488], [-7.705, 4.469, -7.47], [-11.602, -2.169, -7.488], [-3.847, 4.46, -7.482], [-13.473, 1.149, -7.459], [-1.852, 1.164, -7.46], [-9.642, 1.093, -7.436], [-7.693, 4.442, -5.104], [-3.846, 4.442, -5.104], [-5.77, 1.11, -5.104], [0.0, 4.442, -5.104], [-1.923, 1.11, -5.104], [-9.616, 1.11, -5.104], [-11.539, -2.221, -5.104], [-5.77, -1.11, -4.318], [-1.923, 5.552, -4.318], [-3.846, 2.221, -4.318], [-11.539, 2.221, -4.318], [0.0, 2.221, -4.318], [-7.693, 2.221, -4.318], [-9.616, -1.11, -4.318], [-5.77, -1.11, -1.963], [-1.923, 5.552, -1.963], [-3.846, 2.221, -1.963], [-11.539, 2.221, -1.963], [0.0, 2.221, -1.963], [-7.693, 2.221, -1.963], [-9.616, -1.11, -1.963], [-3.846, 0.0, -1.178], [0.0, 6.662, -1.178], [-1.923, 3.331, -1.178], [-9.616, 3.331, -1.178], [-11.539, 0.0, -1.178], [-5.77, 3.331, -1.178], [-7.693, 0.0, -1.178], [-3.846, 0.0, 1.178], [0.0, 6.662, 1.178], [-1.923, 3.331, 1.178], [-9.616, 3.331, 1.178], [-11.539, 0.0, 1.178], [-5.77, 3.331, 1.178], [-7.693, 0.0, 1.178], [-1.923, 1.11, 1.963], [-11.539, -2.221, 1.963], [0.0, 4.442, 1.963], [-7.693, 4.442, 1.963], [-9.616, 1.11, 1.963], [-3.846, 4.442, 1.963], [-5.77, 1.11, 1.963], [-1.923, 1.11, 4.318], [-11.539, -2.221, 4.318], [0.0, 4.442, 4.318], [-7.693, 4.442, 4.318], [-9.616, 1.11, 4.318], [-3.846, 4.442, 4.318], [-5.77, 1.11, 4.318], [0.0, 2.221, 5.104], [-9.616, -1.11, 5.104], [-11.539, 2.221, 5.104], [-5.77, -1.11, 5.104], [-7.693, 2.221, 5.104], [-1.923, 5.552, 5.104], [-3.846, 2.221, 5.104], [-1.956, 5.551, 7.422], [-3.859, 2.218, 7.441], [-5.782, -1.181, 7.439], [-13.435, -1.098, 7.454], [-7.698, 2.197, 7.495], [-9.563, -1.059, 7.51], [-11.567, 2.276, 7.501], [-3.901, -0.012, 8.13], [-1.912, 3.328, 8.165], [-11.52, 0.05, 8.269], [-0.097, 0.022, 8.258], [-9.614, 3.384, 8.29], [-5.774, 3.267, 8.304], [-7.579, -0.012, 8.35], [-4.028, -0.004, 10.441], [-1.789, 3.244, 10.488], [-0.706, 0.04, 10.563], [-11.596, 0.264, 10.618], [-9.668, 3.634, 10.658], [-5.929, 3.031, 10.678], [-7.106, -0.043, 10.734], [-11.93, 2.769, 11.254], [-2.365, 5.244, 11.511], [-9.417, -0.625, 11.584], [-13.305, -1.082, 11.635], [-7.985, 2.174, 11.667], [-2.545, 1.386, 11.667], [-5.31, 5.067, 11.756], [-5.356, 1.186, 12.177], [-7.601, 4.482, 12.199], [-10.184, 1.548, 12.312], [-0.134, 4.571, 12.381], [-11.244, -1.892, 12.474], [-3.957, 3.246, 12.633], [-0.846, 0.186, 13.604], [-2.01, 2.237, 14.005], [-11.719, 2.226, 14.045], [-3.423, -0.754, 14.071], [-8.316, -1.304, 14.243], [-6.376, 0.281, 14.301], [-10.264, 3.997, 14.66], [-0.953, 4.289, 14.703], [-4.232, 1.852, 14.829], [-6.044, 3.963, 14.793], [-12.644, -1.185, 14.835], [-9.184, 1.24, 14.885], [-3.408, 4.153, 16.226], [-6.754, 1.644, 16.274], [-5.081, -0.494, 16.286], [-0.083, 6.552, 16.272], [-8.516, 3.571, 16.313], [-10.226, -0.941, 16.316], [-1.74, 1.996, 16.355], [-11.898, 1.079, 16.403], [-2.578, -0.274, 17.758], [-12.716, -1.179, 17.734], [-5.907, 3.904, 17.695], [-9.297, 1.327, 17.701], [-0.926, 4.282, 17.702], [-11.088, 3.37, 17.711], [-4.231, 1.826, 17.738], [-7.604, -0.721, 17.654], [-0.067, 6.556, 19.139], [-10.169, -0.974, 19.122], [-3.429, 4.096, 19.156], [-6.768, 1.579, 19.189], [-11.864, 1.107, 19.188], [-8.453, 3.639, 19.111], [-1.724, 2.021, 19.198], [-5.116, -0.491, 19.149], [-0.88, 4.316, 20.616], [-11.062, 3.39, 20.555], [-4.242, 1.84, 20.62], [-7.632, -0.725, 20.581], [-12.69, -1.152, 20.607], [-9.35, 1.29, 20.523], [-2.526, -0.233, 20.603], [-5.972, 3.859, 20.626]]}, "structure_relaxed_in_r2scan": {"lattice_angstrom": [[0.0, 6.662, 0.0], [-13.463, -3.331, 0.0], [0.892, -0.783, 36.886]], "species": ["Pt", "Pt", "Pt", "Pt", "Pt", "Pt", "Pt", "Pt", "Pt", "Zr", "Zr", "Zr", "Pt", "Pt", "Zr", "Si", "Si", "Pt", "Si", "Si", "Pt", "Si", "Si", "Si", "Si", "Pt", "Pt", "Pt", "Si", "Si", "Pt", "Pt", "Pt", "Pt", "Si", "Si", "Si", "Si", "Si", "Si", "Si", "Si", "Si", "Si", "Si", "Si", "Si", "Si", "Si", "Si", "Si", "Si", "Si", "Si", "Si", "Si", "Si", "Si", "Si", "Si", "Si", "Si", "Si", "Si", "Si", "Si", "Si", "Si", "Si", "Si", "Si", "Si", "Si", "Si", "Si", "Si", "Si", "Si", "Si", "Si", "Si", "Si", "Si", "Si", "Si", "Si", "Si", "Si", "Si", "Si", "Si", "Si", "Si", "Si", "Si", "Si", "Si", "Si", "Si", "Si", "Si", "Si", "Si", "Si", "Si", "Si", "Si", "Si", "Si", "Si", "Si", "Si", "Si", "Si", "Si", "Si", "Si", "Si", "Si", "Si", "Si", "Si", "Si", "Si", "Si", "Pt", "Pt", "Pt", "Pt", "Pt", "Pt", "Pt", "Pt", "Si", "Si", "Si", "Si", "Si", "Pt", "Si", "Pt", "Zr", "Pt", "Si", "Si", "Pt", "Pt", "Zr", "Zr", "Zr", "Pt", "Pt", "Pt", "Pt", "Pt", "Pt", "Pt", "Pt", "Pt", "Pt", "Pt", "Pt", "Zr", "Zr", "Zr", "Zr", "Pt", "Pt", "Pt", "Pt", "Pt", "Pt", "Pt", "Pt", "Pt", "Pt", "Pt", "Pt", "Zr", "Zr", "Zr", "Zr"], "cartesian_positions_angstrom": [[-9.521, -2.257, -15.026], [-11.153, -0.185, -14.931], [-4.212, 5.004, -14.914], [-5.955, 0.454, -14.973], [-0.968, 0.773, -14.874], [-2.507, 2.945, -14.835], [-12.8, 2.013, -14.877], [-7.723, 2.354, -14.553], [-10.383, 2.158, -13.467], [-1.857, 5.311, -13.345], [-8.85, -0.12, -13.469], [-4.79, 2.717, -13.449], [-6.498, 4.978, -13.351], [-0.101, 3.044, -13.319], [-11.604, -2.142, -12.907], [-4.498, -0.13, -13.037], [-8.582, 3.761, -12.841], [-2.538, 1.249, -12.521], [-12.535, 1.728, -12.418], [-6.646, 1.158, -12.429], [-4.413, 4.799, -11.366], [-0.396, 1.998, -11.108], [-10.192, 1.722, -11.067], [-9.772, -1.169, -10.975], [-6.811, -1.691, -10.953], [-0.382, 6.37, -10.859], [-11.9, 0.016, -10.705], [-1.899, 3.718, -10.606], [-3.706, 2.302, -10.709], [-2.753, -0.421, -10.525], [-7.988, 0.382, -10.63], [-5.973, 2.628, -10.542], [-8.582, 3.398, -10.403], [-11.274, -2.845, -10.044], [-0.027, 6.653, -8.416], [-3.737, 0.03, -8.301], [-11.577, 0.051, -8.303], [-1.906, 3.374, -8.253], [-5.788, 3.31, -8.23], [-7.697, 0.056, -8.277], [-9.648, 3.335, -8.145], [-5.735, 1.092, -7.481], [-7.688, 4.49, -7.471], [-11.606, -2.169, -7.483], [-3.846, 4.449, -7.474], [-13.467, 1.165, -7.464], [-1.855, 1.147, -7.456], [-9.631, 1.094, -7.441], [-7.693, 4.442, -5.104], [-3.846, 4.442, -5.104], [-5.77, 1.11, -5.104], [0.0, 4.442, -5.104], [-1.923, 1.11, -5.104], [-9.616, 1.11, -5.104], [-11.539, -2.221, -5.104], [-5.77, -1.11, -4.318], [-1.923, 5.552, -4.318], [-3.846, 2.221, -4.318], [-11.539, 2.221, -4.318], [0.0, 2.221, -4.318], [-7.693, 2.221, -4.318], [-9.616, -1.11, -4.318], [-5.77, -1.11, -1.963], [-1.923, 5.552, -1.963], [-3.846, 2.221, -1.963], [-11.539, 2.221, -1.963], [0.0, 2.221, -1.963], [-7.693, 2.221, -1.963], [-9.616, -1.11, -1.963], [-3.846, 0.0, -1.178], [0.0, 6.662, -1.178], [-1.923, 3.331, -1.178], [-9.616, 3.331, -1.178], [-11.539, 0.0, -1.178], [-5.77, 3.331, -1.178], [-7.693, 0.0, -1.178], [-3.846, 0.0, 1.178], [0.0, 6.662, 1.178], [-1.923, 3.331, 1.178], [-9.616, 3.331, 1.178], [-11.539, 0.0, 1.178], [-5.77, 3.331, 1.178], [-7.693, 0.0, 1.178], [-1.923, 1.11, 1.963], [-11.539, -2.221, 1.963], [0.0, 4.442, 1.963], [-7.693, 4.442, 1.963], [-9.616, 1.11, 1.963], [-3.846, 4.442, 1.963], [-5.77, 1.11, 1.963], [-1.923, 1.11, 4.318], [-11.539, -2.221, 4.318], [0.0, 4.442, 4.318], [-7.693, 4.442, 4.318], [-9.616, 1.11, 4.318], [-3.846, 4.442, 4.318], [-5.77, 1.11, 4.318], [0.0, 2.221, 5.104], [-9.616, -1.11, 5.104], [-11.539, 2.221, 5.104], [-5.77, -1.11, 5.104], [-7.693, 2.221, 5.104], [-1.923, 5.552, 5.104], [-3.846, 2.221, 5.104], [-1.951, 5.521, 7.421], [-3.843, 2.188, 7.449], [-5.769, -1.192, 7.446], [-13.431, -1.128, 7.442], [-7.678, 2.178, 7.485], [-9.545, -1.088, 7.507], [-11.557, 2.247, 7.503], [-3.883, -0.04, 8.167], [-1.897, 3.296, 8.17], [-11.511, 0.002, 8.237], [-0.092, -0.011, 8.243], [-9.587, 3.348, 8.276], [-5.756, 3.246, 8.297], [-7.569, -0.033, 8.354], [-3.964, -0.12, 10.479], [-1.742, 3.228, 10.488], [-0.626, 0.042, 10.547], [-11.572, 0.18, 10.58], [-9.599, 3.57, 10.634], [-5.941, 3.004, 10.659], [-7.123, -0.052, 10.73], [-11.863, 2.752, 11.263], [-2.246, 5.238, 11.546], [-9.402, -0.709, 11.612], [-13.274, -1.147, 11.655], [-7.941, 2.112, 11.772], [-2.537, 1.395, 11.705], [-5.274, 5.007, 11.846], [-5.32, 1.124, 12.132], [-7.591, 4.443, 12.237], [-10.159, 1.478, 12.255], [-0.023, 4.53, 12.466], [-11.235, -1.948, 12.515], [-4.022, 3.137, 12.62], [-0.82, 0.163, 13.623], [-2.034, 2.2, 14.005], [-11.628, 2.246, 13.997], [-3.459, -0.691, 14.054], [-8.384, -1.278, 14.256], [-6.383, 0.356, 14.329], [-10.281, 4.038, 14.748], [-1.083, 4.302, 14.73], [-4.278, 1.899, 14.845], [-6.112, 4.009, 14.785], [-12.662, -1.132, 14.804], [-9.118, 1.284, 14.814], [-3.478, 4.227, 16.236], [-6.765, 1.719, 16.314], [-5.135, -0.426, 16.298], [-0.104, 6.646, 16.268], [-8.538, 3.643, 16.358], [-10.252, -0.846, 16.327], [-1.792, 2.066, 16.364], [-11.992, 1.136, 16.356], [-2.606, -0.196, 17.77], [-12.741, -1.104, 17.742], [-5.944, 3.971, 17.746], [-9.349, 1.388, 17.697], [-0.956, 4.36, 17.659], [-11.124, 3.428, 17.671], [-4.26, 1.896, 17.746], [-7.645, -0.653, 17.642], [-0.093, 6.624, 19.117], [-10.212, -0.918, 19.119], [-3.45, 4.173, 19.154], [-6.798, 1.643, 19.204], [-11.887, 1.173, 19.158], [-8.499, 3.686, 19.113], [-1.741, 2.1, 19.182], [-5.127, -0.41, 19.138], [-0.899, 4.391, 20.58], [-11.07, 3.455, 20.509], [-4.256, 1.916, 20.601], [-7.672, -0.681, 20.517], [-12.696, -1.076, 20.595], [-9.379, 1.346, 20.522], [-2.532, -0.158, 20.596], [-6.002, 3.919, 20.645]]}}, {"contact_face": "(111)", "contact_strains_percent": [3.3, 3.3], "area_angstrom2": 89.7, "formula": "Pt56Si110Zr18", "electron_barrier_eV": 0.7, "hole_barrier_eV": 0.42, "interface_energy_J_per_m2": 0.44, "k_mesh": [4, 4, 1], "largest_force_eV_per_angstrom": 0.073, "relaxation_settled": true, "thickest_mixed_layer_angstrom": 3.3, "contact_atoms": 74, "contact_atoms_over_3.6_angstrom_from_the_semiconductors": 32, "structure_from_the_learned_potential": {"lattice_angstrom": [[-1.923, 9.993, 0.0], [-7.693, -6.662, 0.0], [-0.656, 4.215, 38.001]], "species": ["Zr", "Zr", "Zr", "Pt", "Pt", "Pt", "Pt", "Pt", "Pt", "Pt", "Pt", "Pt", "Si", "Si", "Si", "Si", "Pt", "Pt", "Pt", "Pt", "Zr", "Pt", "Zr", "Zr", "Pt", "Pt", "Si", "Si", "Si", "Si", "Pt", "Si", "Pt", "Pt", "Pt", "Si", "Si", "Si", "Si", "Si", "Si", "Si", "Si", "Si", "Si", "Si", "Si", "Si", "Si", "Si", "Si", "Si", "Si", "Si", "Si", "Si", "Si", "Si", "Si", "Si", "Si", "Si", "Si", "Si", "Si", "Si", "Si", "Si", "Si", "Si", "Si", "Si", "Si", "Si", "Si", "Si", "Si", "Si", "Si", "Si", "Si", "Si", "Si", "Si", "Si", "Si", "Si", "Si", "Si", "Si", "Si", "Si", "Si", "Si", "Si", "Si", "Si", "Si", "Si", "Si", "Si", "Si", "Si", "Si", "Si", "Si", "Si", "Si", "Si", "Si", "Si", "Si", "Si", "Si", "Si", "Si", "Si", "Si", "Si", "Si", "Si", "Si", "Si", "Pt", "Si", "Si", "Si", "Si", "Si", "Pt", "Si", "Si", "Si", "Si", "Si", "Pt", "Pt", "Si", "Zr", "Zr", "Pt", "Pt", "Pt", "Zr", "Si", "Pt", "Pt", "Si", "Pt", "Pt", "Pt", "Pt", "Pt", "Pt", "Pt", "Pt", "Pt", "Zr", "Zr", "Zr", "Pt", "Pt", "Pt", "Pt", "Pt", "Pt", "Zr", "Zr", "Zr", "Pt", "Pt", "Pt", "Pt", "Pt", "Pt", "Pt", "Pt", "Pt", "Zr", "Zr", "Zr", "Pt", "Pt", "Pt"], "cartesian_positions_angstrom": [[-6.7, -5.754, -15.845], [-2.989, 5.269, -15.806], [-5.033, -0.278, -15.483], [-7.902, -0.75, -15.652], [-5.882, -3.05, -15.668], [-3.952, 2.557, -15.645], [-5.845, 4.892, -15.636], [-6.859, 1.916, -15.604], [-1.157, 3.121, -15.598], [-3.02, -2.429, -15.449], [-2.009, 0.382, -15.428], [-1.945, 8.129, -15.478], [-5.33, 2.246, -13.692], [-0.252, -0.119, -13.63], [-3.358, 6.827, -13.584], [-2.882, -0.862, -13.495], [-7.239, -4.358, -13.489], [-6.557, -1.57, -13.448], [-7.164, 3.736, -13.411], [-1.632, 5.005, -13.321], [-2.484, 2.151, -13.28], [-4.395, 4.482, -13.198], [-4.421, -3.313, -13.125], [-7.881, 0.91, -13.06], [-4.743, 0.286, -12.45], [-2.994, 8.464, -11.915], [-7.906, -2.899, -11.627], [-6.075, -5.196, -11.412], [-1.922, 6.203, -11.18], [-5.999, -1.506, -11.12], [-0.938, 1.356, -11.102], [-4.816, 3.857, -10.85], [-6.813, 2.595, -10.76], [-2.446, 3.711, -10.701], [-4.339, 6.172, -10.704], [-3.279, 1.057, -10.639], [-4.798, -3.458, -10.362], [-7.418, 0.276, -10.357], [-9.172, 2.836, -10.358], [-5.878, 3.238, -8.438], [-3.789, 0.144, -8.372], [-3.932, 6.623, -8.386], [-1.996, 3.405, -8.363], [-5.683, -3.347, -8.178], [-9.606, 3.302, -8.121], [-7.681, -0.002, -8.087], [-3.945, 4.421, -7.488], [-7.706, -2.261, -7.502], [-3.8, -2.124, -7.484], [-1.911, 1.191, -7.47], [-5.734, 1.122, -7.449], [-1.993, 7.71, -7.449], [-7.655, 4.412, -7.434], [-7.693, -2.221, -5.104], [-1.923, 7.773, -5.104], [-5.77, 1.11, -5.104], [-7.693, 4.442, -5.104], [-1.923, 1.11, -5.104], [-3.846, 4.442, -5.104], [-3.846, -2.221, -5.104], [-5.77, -1.11, -4.318], [-7.693, 2.221, -4.318], [-3.846, 2.221, -4.318], [-5.77, 5.552, -4.318], [-7.693, -4.442, -4.318], [-1.923, 5.552, -4.318], [-1.923, -1.11, -4.318], [-5.77, -1.11, -1.963], [-7.693, 2.221, -1.963], [-3.846, 2.221, -1.963], [-5.77, 5.552, -1.963], [-7.693, -4.442, -1.963], [-1.923, 5.552, -1.963], [-1.923, -1.11, -1.963], [-3.846, 0.0, -1.178], [-5.77, 3.331, -1.178], [-1.923, 3.331, -1.178], [-3.846, 6.662, -1.178], [-5.77, -3.331, -1.178], [-7.693, 0.0, -1.178], [-1.923, 9.993, -1.178], [-3.846, 0.0, 1.178], [-5.77, 3.331, 1.178], [-1.923, 3.331, 1.178], [-3.846, 6.662, 1.178], [-5.77, -3.331, 1.178], [-7.693, 0.0, 1.178], [-1.923, 9.993, 1.178], [-1.923, 1.11, 1.963], [-3.846, 4.442, 1.963], [-7.693, -2.221, 1.963], [-1.923, 7.773, 1.963], [-3.846, -2.221, 1.963], [-5.77, 1.11, 1.963], [-7.693, 4.442, 1.963], [-1.923, 1.11, 4.318], [-3.846, 4.442, 4.318], [-7.693, -2.221, 4.318], [-1.923, 7.773, 4.318], [-3.846, -2.221, 4.318], [-5.77, 1.11, 4.318], [-7.693, 4.442, 4.318], [-7.693, -4.442, 5.104], [-1.923, 5.552, 5.104], [-5.77, -1.11, 5.104], [-7.693, 2.221, 5.104], [-1.923, -1.11, 5.104], [-3.846, 2.221, 5.104], [-5.77, 5.552, 5.104], [-1.896, -1.164, 7.441], [-5.845, 5.567, 7.455], [-7.674, 2.262, 7.459], [-1.968, 5.581, 7.461], [-3.838, 2.173, 7.451], [-5.771, -1.126, 7.494], [-7.688, -4.44, 7.495], [-7.722, 0.045, 8.208], [-1.953, 3.356, 8.211], [-5.708, 3.352, 8.249], [-1.935, 9.966, 8.261], [-3.773, -0.072, 8.263], [-3.928, 6.63, 8.285], [-5.816, -3.319, 8.425], [-5.098, 3.434, 10.5], [-2.425, 3.778, 10.498], [-7.647, 0.341, 10.548], [-3.312, -0.34, 10.627], [-9.643, 3.297, 10.652], [-4.08, 6.486, 10.686], [-6.09, -3.138, 10.782], [-8.113, -4.359, 11.055], [-5.601, -0.762, 11.081], [-7.258, 2.886, 11.161], [-6.194, 5.432, 11.215], [-3.653, 1.812, 11.444], [-1.962, 5.918, 11.743], [-3.494, 8.477, 11.895], [-7.516, -1.608, 12.368], [-4.157, -2.442, 13.055], [-8.302, 1.481, 13.164], [-7.136, 4.425, 13.196], [-5.199, 2.423, 13.215], [-7.301, -3.776, 13.264], [-2.385, 3.413, 13.301], [-0.562, 0.654, 13.427], [-3.006, 0.402, 13.443], [-5.929, -0.229, 13.429], [-3.052, 6.555, 13.814], [-8.637, 3.338, 15.342], [-4.747, 6.749, 15.471], [-5.56, -3.796, 15.443], [-3.681, 1.934, 15.571], [-6.556, 1.329, 15.538], [-1.632, 7.314, 15.593], [-4.516, -1.027, 15.562], [-2.689, 4.643, 15.613], [-0.862, 2.306, 15.585], [-5.583, 4.008, 15.459], [-7.427, -1.602, 15.445], [-1.767, -0.58, 15.664], [-5.917, 5.661, 17.829], [-7.786, 0.108, 17.819], [-2.067, 1.236, 17.82], [-3.993, 3.485, 17.871], [-5.918, -2.107, 17.74], [-2.016, 9.01, 17.836], [-6.847, -4.868, 17.742], [-3.034, 6.227, 17.879], [-4.937, 0.743, 17.773], [-6.874, 2.957, 17.794], [-1.094, 4.022, 17.834], [-3.033, -1.577, 17.866], [-7.167, -3.247, 20.048], [-3.322, 7.868, 20.065], [-5.249, 2.387, 20.16], [-7.176, 4.553, 20.127], [-1.422, 5.65, 20.114], [-3.349, 0.185, 20.084], [-2.382, 2.913, 20.131], [-4.323, -2.658, 20.098], [-8.137, 1.805, 20.099], [-0.467, 0.722, 20.074], [-4.292, 5.089, 20.165], [-6.158, -0.411, 20.026]]}, "structure_relaxed_in_r2scan": {"lattice_angstrom": [[-1.923, 9.993, 0.0], [-7.693, -6.662, 0.0], [-0.628, 4.073, 37.934]], "species": ["Zr", "Zr", "Zr", "Pt", "Pt", "Pt", "Pt", "Pt", "Pt", "Pt", "Pt", "Pt", "Si", "Si", "Si", "Si", "Pt", "Pt", "Pt", "Pt", "Zr", "Pt", "Zr", "Zr", "Pt", "Pt", "Si", "Si", "Si", "Si", "Pt", "Si", "Pt", "Pt", "Pt", "Si", "Si", "Si", "Si", "Si", "Si", "Si", "Si", "Si", "Si", "Si", "Si", "Si", "Si", "Si", "Si", "Si", "Si", "Si", "Si", "Si", "Si", "Si", "Si", "Si", "Si", "Si", "Si", "Si", "Si", "Si", "Si", "Si", "Si", "Si", "Si", "Si", "Si", "Si", "Si", "Si", "Si", "Si", "Si", "Si", "Si", "Si", "Si", "Si", "Si", "Si", "Si", "Si", "Si", "Si", "Si", "Si", "Si", "Si", "Si", "Si", "Si", "Si", "Si", "Si", "Si", "Si", "Si", "Si", "Si", "Si", "Si", "Si", "Si", "Si", "Si", "Si", "Si", "Si", "Si", "Si", "Si", "Si", "Si", "Si", "Si", "Si", "Si", "Pt", "Si", "Si", "Si", "Si", "Si", "Pt", "Si", "Si", "Si", "Si", "Si", "Pt", "Pt", "Si", "Zr", "Zr", "Pt", "Pt", "Pt", "Zr", "Si", "Pt", "Pt", "Si", "Pt", "Pt", "Pt", "Pt", "Pt", "Pt", "Pt", "Pt", "Pt", "Zr", "Zr", "Zr", "Pt", "Pt", "Pt", "Pt", "Pt", "Pt", "Zr", "Zr", "Zr", "Pt", "Pt", "Pt", "Pt", "Pt", "Pt", "Pt", "Pt", "Pt", "Zr", "Zr", "Zr", "Pt", "Pt", "Pt"], "cartesian_positions_angstrom": [[-6.74, -5.63, -15.812], [-3.039, 5.458, -15.705], [-5.078, -0.164, -15.414], [-7.94, -0.622, -15.598], [-5.926, -2.939, -15.637], [-3.993, 2.746, -15.571], [-5.906, 4.984, -15.635], [-6.864, 2.071, -15.606], [-1.175, 3.286, -15.536], [-3.023, -2.358, -15.348], [-2.004, 0.57, -15.38], [-1.956, 8.286, -15.546], [-5.402, 2.248, -13.644], [-0.198, -0.136, -13.624], [-3.518, 6.875, -13.321], [-2.878, -0.726, -13.541], [-7.34, -4.348, -13.444], [-6.659, -1.545, -13.405], [-7.206, 3.802, -13.408], [-1.743, 5.143, -13.29], [-2.584, 2.25, -13.085], [-4.494, 4.484, -13.207], [-4.562, -3.324, -13.155], [-7.984, 1.004, -12.967], [-4.763, 0.272, -12.435], [-3.109, 8.707, -11.776], [-7.89, -2.814, -11.622], [-6.139, -5.116, -11.396], [-1.91, 6.391, -11.139], [-5.948, -1.442, -11.125], [-1.098, 1.497, -10.965], [-4.686, 3.907, -10.829], [-6.732, 2.698, -10.763], [-2.308, 4.016, -10.638], [-4.352, 6.25, -10.704], [-3.067, 0.112, -10.715], [-4.811, -3.413, -10.356], [-7.308, 0.371, -10.354], [-9.12, 2.974, -10.336], [-5.865, 3.188, -8.434], [-3.765, -0.034, -8.369], [-3.943, 6.566, -8.343], [-1.983, 3.346, -8.369], [-5.697, -3.384, -8.173], [-9.596, 3.272, -8.097], [-7.676, -0.023, -8.103], [-3.932, 4.362, -7.498], [-7.706, -2.29, -7.516], [-3.802, -2.213, -7.436], [-1.923, 1.132, -7.491], [-5.696, 1.06, -7.465], [-1.995, 7.677, -7.452], [-7.64, 4.376, -7.431], [-7.693, -2.221, -5.104], [-1.923, 7.773, -5.104], [-5.77, 1.11, -5.104], [-7.693, 4.442, -5.104], [-1.923, 1.11, -5.104], [-3.846, 4.442, -5.104], [-3.846, -2.221, -5.104], [-5.77, -1.11, -4.318], [-7.693, 2.221, -4.318], [-3.846, 2.221, -4.318], [-5.77, 5.552, -4.318], [-7.693, -4.442, -4.318], [-1.923, 5.552, -4.318], [-1.923, -1.11, -4.318], [-5.77, -1.11, -1.963], [-7.693, 2.221, -1.963], [-3.846, 2.221, -1.963], [-5.77, 5.552, -1.963], [-7.693, -4.442, -1.963], [-1.923, 5.552, -1.963], [-1.923, -1.11, -1.963], [-3.846, 0.0, -1.178], [-5.77, 3.331, -1.178], [-1.923, 3.331, -1.178], [-3.846, 6.662, -1.178], [-5.77, -3.331, -1.178], [-7.693, 0.0, -1.178], [-1.923, 9.993, -1.178], [-3.846, 0.0, 1.178], [-5.77, 3.331, 1.178], [-1.923, 3.331, 1.178], [-3.846, 6.662, 1.178], [-5.77, -3.331, 1.178], [-7.693, 0.0, 1.178], [-1.923, 9.993, 1.178], [-1.923, 1.11, 1.963], [-3.846, 4.442, 1.963], [-7.693, -2.221, 1.963], [-1.923, 7.773, 1.963], [-3.846, -2.221, 1.963], [-5.77, 1.11, 1.963], [-7.693, 4.442, 1.963], [-1.923, 1.11, 4.318], [-3.846, 4.442, 4.318], [-7.693, -2.221, 4.318], [-1.923, 7.773, 4.318], [-3.846, -2.221, 4.318], [-5.77, 1.11, 4.318], [-7.693, 4.442, 4.318], [-7.693, -4.442, 5.104], [-1.923, 5.552, 5.104], [-5.77, -1.11, 5.104], [-7.693, 2.221, 5.104], [-1.923, -1.11, 5.104], [-3.846, 2.221, 5.104], [-5.77, 5.552, 5.104], [-1.913, -1.163, 7.422], [-5.84, 5.574, 7.462], [-7.672, 2.264, 7.45], [-1.965, 5.592, 7.469], [-3.847, 2.187, 7.46], [-5.769, -1.129, 7.499], [-7.686, -4.423, 7.486], [-7.711, 0.052, 8.21], [-1.953, 3.359, 8.203], [-5.725, 3.359, 8.253], [-1.949, 9.972, 8.195], [-3.777, -0.055, 8.259], [-3.928, 6.641, 8.289], [-5.807, -3.314, 8.42], [-5.262, 3.396, 10.544], [-2.284, 3.751, 10.514], [-7.666, 0.345, 10.555], [-3.281, -0.288, 10.624], [-9.721, 3.34, 10.554], [-4.045, 6.543, 10.684], [-6.035, -3.055, 10.79], [-8.017, -4.33, 11.023], [-5.59, -0.686, 11.097], [-7.43, 2.922, 11.126], [-6.186, 5.462, 11.256], [-3.657, 1.873, 11.388], [-1.955, 5.877, 11.761], [-3.498, 8.52, 11.86], [-7.47, -1.598, 12.391], [-4.148, -2.412, 13.091], [-8.318, 1.43, 13.198], [-7.225, 4.319, 13.181], [-5.137, 2.457, 13.251], [-7.278, -3.774, 13.266], [-2.363, 3.393, 13.293], [-0.474, 0.652, 13.482], [-3.023, 0.418, 13.42], [-5.91, -0.171, 13.428], [-2.983, 6.418, 13.867], [-8.579, 3.382, 15.477], [-4.689, 6.751, 15.483], [-5.531, -3.815, 15.456], [-3.694, 1.905, 15.597], [-6.559, 1.319, 15.564], [-1.629, 7.294, 15.638], [-4.514, -0.996, 15.574], [-2.676, 4.607, 15.628], [-0.86, 2.277, 15.577], [-5.583, 4.012, 15.451], [-7.402, -1.618, 15.395], [-1.74, -0.613, 15.595], [-5.908, 5.664, 17.83], [-7.786, 0.106, 17.829], [-2.067, 1.234, 17.815], [-3.996, 3.489, 17.881], [-5.915, -2.104, 17.722], [-2.033, 9.006, 17.854], [-6.846, -4.88, 17.723], [-3.037, 6.233, 17.877], [-4.928, 0.735, 17.767], [-6.864, 2.945, 17.812], [-1.098, 3.999, 17.836], [-3.013, -1.553, 17.858], [-7.124, -3.263, 19.999], [-3.331, 7.893, 20.086], [-5.237, 2.38, 20.169], [-7.17, 4.523, 20.115], [-1.44, 5.666, 20.094], [-3.35, 0.19, 20.074], [-2.37, 2.912, 20.144], [-4.303, -2.671, 20.087], [-8.158, 1.786, 20.113], [-0.463, 0.723, 20.056], [-4.29, 5.1, 20.173], [-6.166, -0.428, 19.999]]}}, {"contact_face": "(111)", "contact_strains_percent": [1.4, 1.4], "area_angstrom2": 115.3, "formula": "Pt74Si126Zr22", "electron_barrier_eV": 0.33, "hole_barrier_eV": 0.79, "interface_energy_J_per_m2": 0.89, "depth_of_the_deepest_atom_whose_bonding_differs_from_the_bulks_angstrom": 3.8, "k_mesh": [4, 4, 1], "largest_force_eV_per_angstrom": 0.106, "relaxation_settled": true, "thickest_mixed_layer_angstrom": 0.7, "contact_atoms": 96, "contact_atoms_over_3.6_angstrom_from_the_semiconductors": 64, "structure_from_the_learned_potential": {"lattice_angstrom": [[11.539, 0.0, 0.0], [-5.77, 9.993, 0.0], [-2.904, 0.546, 36.005]], "species": ["Zr", "Zr", "Zr", "Pt", "Zr", "Pt", "Pt", "Pt", "Pt", "Pt", "Pt", "Pt", "Pt", "Pt", "Pt", "Pt", "Pt", "Pt", "Pt", "Zr", "Zr", "Zr", "Pt", "Pt", "Pt", "Pt", "Pt", "Pt", "Pt", "Pt", "Pt", "Si", "Si", "Si", "Si", "Si", "Si", "Si", "Si", "Si", "Pt", "Si", "Si", "Si", "Si", "Si", "Si", "Si", "Si", "Si", "Si", "Si", "Si", "Si", "Si", "Si", "Si", "Si", "Si", "Si", "Si", "Si", "Si", "Si", "Si", "Si", "Si", "Si", "Si", "Si", "Si", "Si", "Si", "Si", "Si", "Si", "Si", "Si", "Si", "Si", "Si", "Si", "Si", "Si", "Si", "Si", "Si", "Si", "Si", "Si", "Si", "Si", "Si", "Si", "Si", "Si", "Si", "Si", "Si", "Si", "Si", "Si", "Si", "Si", "Si", "Si", "Si", "Si", "Si", "Si", "Si", "Si", "Si", "Si", "Si", "Si", "Si", "Si", "Si", "Si", "Si", "Si", "Si", "Si", "Si", "Si", "Si", "Si", "Si", "Si", "Si", "Si", "Si", "Si", "Si", "Si", "Si", "Si", "Si", "Si", "Si", "Si", "Si", "Si", "Si", "Si", "Si", "Si", "Si", "Pt", "Si", "Si", "Si", "Si", "Si", "Si", "Si", "Si", "Si", "Pt", "Pt", "Pt", "Pt", "Pt", "Pt", "Pt", "Pt", "Pt", "Zr", "Zr", "Zr", "Pt", "Pt", "Pt", "Pt", "Pt", "Pt", "Pt", "Pt", "Pt", "Pt", "Pt", "Pt", "Pt", "Zr", "Pt", "Pt", "Zr", "Zr", "Zr", "Pt", "Pt", "Pt", "Pt", "Pt", "Pt", "Pt", "Pt", "Pt", "Pt", "Pt", "Pt", "Zr", "Zr", "Zr", "Zr", "Pt", "Pt", "Pt", "Pt", "Pt", "Pt", "Pt", "Pt", "Pt", "Pt", "Pt", "Pt", "Zr", "Zr", "Zr", "Zr"], "cartesian_positions_angstrom": [[1.933, 8.851, -14.57], [4.783, 3.92, -14.556], [-0.927, 3.917, -14.578], [6.23, 1.387, -14.664], [-3.843, 8.894, -14.47], [9.179, 1.384, -14.668], [7.704, 3.95, -14.641], [0.496, 6.395, -14.537], [3.364, 6.397, -14.527], [1.928, 3.912, -14.532], [-0.957, 8.902, -14.497], [4.82, 8.903, -14.493], [0.483, 1.404, -14.503], [3.377, 1.404, -14.499], [6.267, 6.387, -14.476], [-2.406, 6.388, -14.484], [7.703, 0.611, -12.415], [6.335, 2.96, -12.406], [9.071, 2.956, -12.412], [10.525, 0.609, -12.322], [4.882, 0.607, -12.324], [7.706, 5.448, -12.221], [4.804, 5.591, -12.154], [-0.94, 5.59, -12.164], [-2.291, 7.998, -12.155], [6.155, 7.999, -12.152], [1.932, 0.742, -12.159], [0.479, 8.084, -12.145], [3.383, 8.088, -12.139], [0.453, 3.081, -12.146], [3.408, 3.08, -12.138], [5.16, 3.814, -10.62], [-1.3, 3.817, -10.624], [1.927, 9.2, -10.615], [1.928, 4.063, -10.547], [0.633, 6.332, -10.528], [3.232, 6.338, -10.521], [-2.621, 9.63, -10.385], [-5.051, 9.631, -10.383], [-3.837, 7.54, -10.36], [7.707, 3.623, -9.984], [5.72, 3.347, -8.347], [-1.861, 3.347, -8.346], [1.928, 9.884, -8.326], [0.048, 6.64, -8.26], [1.929, 3.415, -8.266], [3.812, 6.641, -8.252], [0.024, 0.016, -8.191], [3.834, 0.015, -8.188], [-3.841, 6.755, -8.171], [7.697, 4.494, -7.583], [5.797, 1.109, -7.542], [9.598, 1.108, -7.542], [1.928, 1.179, -7.455], [-1.873, 7.784, -7.447], [5.732, 7.787, -7.448], [0.008, 4.462, -7.42], [3.85, 4.459, -7.419], [1.928, 7.736, -7.404], [7.693, 4.442, -5.104], [5.77, 7.773, -5.104], [9.616, 1.11, -5.104], [0.0, 4.442, -5.104], [-1.923, 7.773, -5.104], [1.923, 1.11, -5.104], [3.846, 4.442, -5.104], [1.923, 7.773, -5.104], [5.77, 1.11, -5.104], [-1.923, 5.552, -4.318], [-3.846, 8.883, -4.318], [0.0, 2.221, -4.318], [1.923, 5.552, -4.318], [0.0, 8.883, -4.318], [3.846, 2.221, -4.318], [5.77, 5.552, -4.318], [3.846, 8.883, -4.318], [7.693, 2.221, -4.318], [-1.923, 5.552, -1.963], [-3.846, 8.883, -1.963], [0.0, 2.221, -1.963], [1.923, 5.552, -1.963], [0.0, 8.883, -1.963], [3.846, 2.221, -1.963], [5.77, 5.552, -1.963], [3.846, 8.883, -1.963], [7.693, 2.221, -1.963], [0.0, 6.662, -1.178], [-1.923, 9.993, -1.178], [1.923, 3.331, -1.178], [3.846, 6.662, -1.178], [1.923, 9.993, -1.178], [5.77, 3.331, -1.178], [-3.846, 6.662, -1.178], [0.0, 0.0, -1.178], [-1.923, 3.331, -1.178], [0.0, 6.662, 1.178], [-1.923, 9.993, 1.178], [1.923, 3.331, 1.178], [3.846, 6.662, 1.178], [1.923, 9.993, 1.178], [5.77, 3.331, 1.178], [-3.846, 6.662, 1.178], [5.77, 9.993, 1.178], [-1.923, 3.331, 1.178], [1.923, 7.773, 1.963], [5.77, 1.11, 1.963], [3.846, 4.442, 1.963], [5.77, 7.773, 1.963], [9.616, 1.11, 1.963], [7.693, 4.442, 1.963], [-1.923, 7.773, 1.963], [1.923, 1.11, 1.963], [0.0, 4.442, 1.963], [1.923, 7.773, 4.318], [5.77, 1.11, 4.318], [3.846, 4.442, 4.318], [5.77, 7.773, 4.318], [9.616, 1.11, 4.318], [7.693, 4.442, 4.318], [-1.923, 7.773, 4.318], [1.923, 1.11, 4.318], [0.0, 4.442, 4.318], [3.846, 8.883, 5.104], [7.693, 2.221, 5.104], [5.77, 5.552, 5.104], [-3.846, 8.883, 5.104], [0.0, 2.221, 5.104], [-1.923, 5.552, 5.104], [0.0, 8.883, 5.104], [3.846, 2.221, 5.104], [1.923, 5.552, 5.104], [0.026, 8.866, 7.403], [1.903, 5.564, 7.418], [3.823, 8.89, 7.419], [7.654, 2.189, 7.447], [-1.916, 5.595, 7.448], [5.706, 5.583, 7.454], [3.83, 2.199, 7.54], [-3.839, 8.9, 7.54], [-0.052, 2.244, 7.581], [9.532, 3.374, 8.169], [7.665, 6.652, 8.185], [5.759, 3.351, 8.189], [0.036, 6.689, 8.254], [1.916, 9.946, 8.257], [3.77, 6.702, 8.262], [-1.835, 9.937, 8.323], [1.93, 3.387, 8.344], [5.723, 9.951, 8.347], [0.706, 1.8, 9.978], [8.856, 3.767, 10.358], [6.437, 3.756, 10.381], [7.651, 5.865, 10.38], [0.596, 7.036, 10.521], [1.894, 9.284, 10.524], [3.214, 7.025, 10.541], [-1.248, 9.599, 10.615], [1.816, 4.103, 10.617], [5.037, 9.696, 10.624], [4.795, 7.811, 12.141], [3.322, 5.256, 12.136], [-1.0, 7.78, 12.134], [6.218, 0.301, 12.141], [6.086, 5.362, 12.15], [-2.31, 5.339, 12.147], [0.45, 5.301, 12.15], [7.68, 2.658, 12.15], [9.089, 0.282, 12.164], [-0.884, 2.721, 12.224], [-3.868, 7.853, 12.318], [4.724, 2.742, 12.32], [1.959, 2.66, 12.401], [3.304, 0.304, 12.412], [0.589, 0.292, 12.412], [-0.972, 4.433, 14.472], [9.134, 1.953, 14.481], [-2.428, 6.944, 14.488], [6.238, 6.949, 14.498], [6.231, 1.952, 14.493], [4.788, 4.445, 14.494], [3.341, 6.952, 14.529], [1.906, 9.432, 14.533], [0.472, 6.954, 14.524], [0.423, 1.971, 14.64], [7.68, 4.447, 14.466], [3.377, 1.968, 14.66], [-3.867, 9.402, 14.665], [1.905, 4.483, 14.554], [4.762, 9.424, 14.578], [-0.942, 9.417, 14.567], [4.817, 1.106, 16.86], [1.908, 6.133, 16.849], [10.541, 1.111, 16.881], [7.68, 6.104, 16.808], [0.485, 8.599, 16.855], [3.354, 3.646, 16.865], [6.212, 8.59, 16.894], [9.115, 3.618, 16.795], [-2.409, 8.586, 16.868], [0.449, 3.636, 16.86], [3.346, 8.608, 16.874], [6.252, 3.624, 16.803], [1.893, 1.11, 16.906], [-0.953, 6.121, 16.795], [7.692, 1.085, 16.811], [4.766, 6.138, 16.823], [1.883, 2.797, 19.135], [-0.973, 7.757, 19.144], [7.709, 2.793, 19.107], [4.794, 7.785, 19.205], [3.349, 0.257, 19.139], [0.452, 5.29, 19.15], [9.129, 0.277, 19.192], [6.253, 5.294, 19.118], [0.454, 0.275, 19.198], [-2.41, 5.283, 19.128], [6.255, 0.263, 19.134], [3.344, 5.304, 19.143], [-0.983, 2.817, 19.18], [-3.84, 7.75, 19.191], [4.808, 2.79, 19.095], [1.891, 7.76, 19.209]]}, "structure_relaxed_in_r2scan": {"lattice_angstrom": [[11.539, 0.0, 0.0], [-5.77, 9.993, 0.0], [-2.909, 0.551, 35.991]], "species": ["Zr", "Zr", "Zr", "Pt", "Zr", "Pt", "Pt", "Pt", "Pt", "Pt", "Pt", "Pt", "Pt", "Pt", "Pt", "Pt", "Pt", "Pt", "Pt", "Zr", "Zr", "Zr", "Pt", "Pt", "Pt", "Pt", "Pt", "Pt", "Pt", "Pt", "Pt", "Si", "Si", "Si", "Si", "Si", "Si", "Si", "Si", "Si", "Pt", "Si", "Si", "Si", "Si", "Si", "Si", "Si", "Si", "Si", "Si", "Si", "Si", "Si", "Si", "Si", "Si", "Si", "Si", "Si", "Si", "Si", "Si", "Si", "Si", "Si", "Si", "Si", "Si", "Si", "Si", "Si", "Si", "Si", "Si", "Si", "Si", "Si", "Si", "Si", "Si", "Si", "Si", "Si", "Si", "Si", "Si", "Si", "Si", "Si", "Si", "Si", "Si", "Si", "Si", "Si", "Si", "Si", "Si", "Si", "Si", "Si", "Si", "Si", "Si", "Si", "Si", "Si", "Si", "Si", "Si", "Si", "Si", "Si", "Si", "Si", "Si", "Si", "Si", "Si", "Si", "Si", "Si", "Si", "Si", "Si", "Si", "Si", "Si", "Si", "Si", "Si", "Si", "Si", "Si", "Si", "Si", "Si", "Si", "Si", "Si", "Si", "Si", "Si", "Si", "Si", "Si", "Si", "Si", "Pt", "Si", "Si", "Si", "Si", "Si", "Si", "Si", "Si", "Si", "Pt", "Pt", "Pt", "Pt", "Pt", "Pt", "Pt", "Pt", "Pt", "Zr", "Zr", "Zr", "Pt", "Pt", "Pt", "Pt", "Pt", "Pt", "Pt", "Pt", "Pt", "Pt", "Pt", "Pt", "Pt", "Zr", "Pt", "Pt", "Zr", "Zr", "Zr", "Pt", "Pt", "Pt", "Pt", "Pt", "Pt", "Pt", "Pt", "Pt", "Pt", "Pt", "Pt", "Zr", "Zr", "Zr", "Zr", "Pt", "Pt", "Pt", "Pt", "Pt", "Pt", "Pt", "Pt", "Pt", "Pt", "Pt", "Pt", "Zr", "Zr", "Zr", "Zr"], "cartesian_positions_angstrom": [[1.936, 8.842, -14.554], [4.789, 3.914, -14.545], [-0.924, 3.91, -14.571], [6.247, 1.391, -14.672], [-3.838, 8.894, -14.438], [9.165, 1.387, -14.675], [7.706, 3.941, -14.646], [0.492, 6.385, -14.535], [3.372, 6.392, -14.525], [1.928, 3.896, -14.54], [-0.96, 8.885, -14.518], [4.826, 8.89, -14.518], [0.489, 1.397, -14.532], [3.369, 1.398, -14.527], [6.27, 6.393, -14.497], [-2.402, 6.39, -14.504], [7.705, 0.618, -12.412], [6.331, 2.972, -12.397], [9.08, 2.974, -12.408], [10.529, 0.607, -12.348], [4.873, 0.606, -12.355], [7.701, 5.476, -12.243], [4.834, 5.543, -12.173], [-0.973, 5.541, -12.18], [-2.288, 7.982, -12.17], [6.149, 7.993, -12.178], [1.927, 0.749, -12.181], [0.486, 8.098, -12.174], [3.365, 8.104, -12.168], [0.426, 3.082, -12.168], [3.435, 3.075, -12.164], [5.137, 3.782, -10.602], [-1.276, 3.781, -10.606], [1.92, 9.184, -10.618], [1.935, 4.091, -10.546], [0.616, 6.319, -10.53], [3.235, 6.311, -10.528], [-2.594, 9.649, -10.423], [-5.066, 9.641, -10.415], [-3.843, 7.563, -10.381], [7.704, 3.652, -9.924], [5.698, 3.362, -8.343], [-1.846, 3.36, -8.345], [1.924, 9.898, -8.34], [0.042, 6.649, -8.255], [1.926, 3.412, -8.269], [3.808, 6.649, -8.254], [0.025, 0.009, -8.207], [3.827, 0.008, -8.206], [-3.844, 6.749, -8.19], [7.696, 4.498, -7.567], [5.79, 1.118, -7.549], [9.6, 1.116, -7.552], [1.926, 1.172, -7.458], [-1.883, 7.784, -7.446], [5.731, 7.785, -7.448], [0.013, 4.468, -7.413], [3.837, 4.469, -7.412], [1.925, 7.752, -7.404], [7.693, 4.442, -5.104], [5.77, 7.773, -5.104], [9.616, 1.11, -5.104], [0.0, 4.442, -5.104], [-1.923, 7.773, -5.104], [1.923, 1.11, -5.104], [3.846, 4.442, -5.104], [1.923, 7.773, -5.104], [5.77, 1.11, -5.104], [-1.923, 5.552, -4.318], [-3.846, 8.883, -4.318], [0.0, 2.221, -4.318], [1.923, 5.552, -4.318], [0.0, 8.883, -4.318], [3.846, 2.221, -4.318], [5.77, 5.552, -4.318], [3.846, 8.883, -4.318], [7.693, 2.221, -4.318], [-1.923, 5.552, -1.963], [-3.846, 8.883, -1.963], [0.0, 2.221, -1.963], [1.923, 5.552, -1.963], [0.0, 8.883, -1.963], [3.846, 2.221, -1.963], [5.77, 5.552, -1.963], [3.846, 8.883, -1.963], [7.693, 2.221, -1.963], [0.0, 6.662, -1.178], [-1.923, 9.993, -1.178], [1.923, 3.331, -1.178], [3.846, 6.662, -1.178], [1.923, 9.993, -1.178], [5.77, 3.331, -1.178], [-3.846, 6.662, -1.178], [0.0, 0.0, -1.178], [-1.923, 3.331, -1.178], [0.0, 6.662, 1.178], [-1.923, 9.993, 1.178], [1.923, 3.331, 1.178], [3.846, 6.662, 1.178], [1.923, 9.993, 1.178], [5.77, 3.331, 1.178], [-3.846, 6.662, 1.178], [5.77, 9.993, 1.178], [-1.923, 3.331, 1.178], [1.923, 7.773, 1.963], [5.77, 1.11, 1.963], [3.846, 4.442, 1.963], [5.77, 7.773, 1.963], [9.616, 1.11, 1.963], [7.693, 4.442, 1.963], [-1.923, 7.773, 1.963], [1.923, 1.11, 1.963], [0.0, 4.442, 1.963], [1.923, 7.773, 4.318], [5.77, 1.11, 4.318], [3.846, 4.442, 4.318], [5.77, 7.773, 4.318], [9.616, 1.11, 4.318], [7.693, 4.442, 4.318], [-1.923, 7.773, 4.318], [1.923, 1.11, 4.318], [0.0, 4.442, 4.318], [3.846, 8.883, 5.104], [7.693, 2.221, 5.104], [5.77, 5.552, 5.104], [-3.846, 8.883, 5.104], [0.0, 2.221, 5.104], [-1.923, 5.552, 5.104], [0.0, 8.883, 5.104], [3.846, 2.221, 5.104], [1.923, 5.552, 5.104], [0.02, 8.871, 7.404], [1.903, 5.574, 7.412], [3.816, 8.888, 7.412], [7.661, 2.192, 7.447], [-1.914, 5.591, 7.448], [5.715, 5.581, 7.456], [3.83, 2.207, 7.549], [-3.844, 8.899, 7.551], [-0.052, 2.248, 7.568], [9.537, 3.375, 8.189], [7.673, 6.644, 8.205], [5.771, 3.354, 8.206], [0.032, 6.69, 8.257], [1.914, 9.952, 8.258], [3.775, 6.702, 8.264], [-1.84, 9.943, 8.34], [1.93, 3.408, 8.337], [5.705, 9.943, 8.343], [0.683, 1.814, 9.926], [8.831, 3.778, 10.38], [6.413, 3.743, 10.421], [7.654, 5.889, 10.419], [0.609, 7.029, 10.528], [1.908, 9.281, 10.53], [3.188, 7.041, 10.541], [-1.229, 9.591, 10.62], [1.853, 4.106, 10.6], [5.053, 9.658, 10.607], [4.813, 7.832, 12.166], [3.314, 5.229, 12.157], [-1.01, 7.798, 12.168], [6.202, 0.299, 12.173], [6.078, 5.37, 12.173], [-2.297, 5.331, 12.176], [0.479, 5.248, 12.171], [7.694, 2.647, 12.18], [9.15, 0.283, 12.183], [-0.899, 2.73, 12.241], [-3.863, 7.84, 12.351], [4.738, 2.745, 12.356], [1.955, 2.672, 12.396], [3.303, 0.305, 12.413], [0.578, 0.288, 12.406], [-0.975, 4.435, 14.499], [9.132, 1.951, 14.508], [-2.419, 6.93, 14.517], [6.236, 6.941, 14.532], [6.249, 1.953, 14.52], [4.795, 4.452, 14.527], [3.352, 6.947, 14.539], [1.918, 9.437, 14.535], [0.474, 6.941, 14.525], [0.431, 1.966, 14.644], [7.679, 4.449, 14.436], [3.366, 1.956, 14.672], [-3.862, 9.416, 14.678], [1.909, 4.48, 14.547], [4.77, 9.424, 14.571], [-0.933, 9.413, 14.552], [4.819, 1.103, 16.858], [1.905, 6.13, 16.859], [10.543, 1.11, 16.881], [7.68, 6.104, 16.818], [0.484, 8.597, 16.859], [3.348, 3.645, 16.86], [6.215, 8.594, 16.892], [9.117, 3.619, 16.804], [-2.407, 8.585, 16.871], [0.451, 3.634, 16.861], [3.342, 8.605, 16.882], [6.254, 3.625, 16.805], [1.892, 1.109, 16.9], [-0.947, 6.123, 16.789], [7.692, 1.078, 16.805], [4.762, 6.14, 16.818], [1.883, 2.798, 19.132], [-0.974, 7.754, 19.132], [7.703, 2.791, 19.1], [4.792, 7.786, 19.188], [3.35, 0.256, 19.134], [0.452, 5.292, 19.135], [9.126, 0.278, 19.174], [6.251, 5.296, 19.111], [0.448, 0.272, 19.187], [-2.41, 5.285, 19.11], [6.251, 0.26, 19.122], [3.342, 5.305, 19.13], [-0.985, 2.822, 19.173], [-3.835, 7.748, 19.188], [4.806, 2.795, 19.092], [1.884, 7.758, 19.204]]}}, {"contact_face": "(111)", "contact_strains_percent": [3.3, 3.3], "area_angstrom2": 89.7, "formula": "Pt54Si113Zr17", "electron_barrier_eV": 0.66, "hole_barrier_eV": 0.46, "interface_energy_J_per_m2": 0.69, "rough_electron_barriers_at_the_semiconductors_upper_and_lower_faces_from_the_field_in_its_middle_eV": [0.48, 0.84], "depth_of_the_deepest_atom_whose_bonding_differs_from_the_bulks_angstrom": 3.8, "k_mesh": [4, 4, 1], "largest_force_eV_per_angstrom": 0.345, "relaxation_settled": true, "thickest_mixed_layer_angstrom": 2.9, "contact_atoms": 71, "contact_atoms_over_3.6_angstrom_from_the_semiconductors": 32, "structure_from_the_learned_potential": {"lattice_angstrom": [[-1.923, 9.993, 0.0], [-7.693, -6.662, 0.0], [-2.842, -2.364, 38.763]], "species": ["Zr", "Zr", "Zr", "Pt", "Pt", "Pt", "Pt", "Pt", "Pt", "Pt", "Pt", "Pt", "Si", "Si", "Si", "Pt", "Pt", "Zr", "Pt", "Zr", "Si", "Pt", "Zr", "Pt", "Pt", "Si", "Si", "Si", "Pt", "Pt", "Pt", "Si", "Si", "Si", "Si", "Si", "Si", "Si", "Si", "Si", "Si", "Si", "Si", "Si", "Si", "Si", "Si", "Si", "Si", "Si", "Si", "Si", "Si", "Si", "Si", "Si", "Si", "Si", "Si", "Si", "Si", "Si", "Si", "Si", "Si", "Si", "Si", "Si", "Si", "Si", "Si", "Si", "Si", "Si", "Si", "Si", "Si", "Si", "Si", "Si", "Si", "Si", "Si", "Si", "Si", "Si", "Si", "Si", "Si", "Si", "Si", "Si", "Si", "Si", "Si", "Si", "Si", "Si", "Si", "Si", "Si", "Si", "Si", "Si", "Si", "Si", "Si", "Si", "Si", "Si", "Si", "Si", "Si", "Si", "Si", "Si", "Si", "Si", "Si", "Si", "Si", "Si", "Si", "Si", "Si", "Si", "Si", "Si", "Si", "Pt", "Si", "Si", "Si", "Si", "Si", "Pt", "Si", "Pt", "Pt", "Si", "Pt", "Pt", "Pt", "Pt", "Zr", "Pt", "Zr", "Si", "Pt", "Pt", "Pt", "Pt", "Pt", "Pt", "Pt", "Pt", "Pt", "Zr", "Zr", "Zr", "Pt", "Pt", "Pt", "Pt", "Pt", "Pt", "Pt", "Pt", "Pt", "Zr", "Zr", "Zr", "Pt", "Pt", "Pt", "Pt", "Pt", "Pt", "Pt", "Pt", "Pt", "Zr", "Zr", "Zr"], "cartesian_positions_angstrom": [[-1.793, 1.188, -17.694], [-7.534, 0.047, -17.545], [-5.565, 5.573, -17.5], [-4.645, 0.454, -17.56], [-6.55, -5.022, -17.556], [-0.89, 4.05, -17.594], [-2.749, 6.188, -17.6], [-6.457, 2.786, -17.54], [-3.623, 3.421, -17.567], [-2.773, -1.667, -17.602], [-5.528, -2.212, -17.455], [-1.873, 9.067, -17.354], [-7.1, -2.235, -15.643], [-2.073, 7.461, -15.6], [-5.697, 1.386, -15.533], [-0.679, 2.371, -15.409], [-3.312, 1.334, -15.293], [-7.897, 3.138, -15.234], [-5.353, -4.118, -15.199], [-2.452, 4.81, -15.215], [-1.32, -0.119, -15.094], [-5.05, 3.815, -15.128], [-4.076, -1.356, -15.06], [-7.583, 0.054, -14.802], [-3.728, 7.714, -13.857], [-5.303, 5.856, -13.822], [-3.47, 2.807, -13.479], [-7.085, -4.698, -13.464], [-6.105, -2.117, -13.461], [-9.414, 2.851, -13.137], [-1.289, 3.783, -13.032], [-1.959, -1.196, -11.604], [-1.887, 5.544, -11.507], [-5.731, 5.574, -11.476], [-7.784, 2.268, -11.44], [-5.826, -1.019, -11.431], [-3.901, 2.258, -11.262], [-7.657, -4.378, -11.176], [-3.836, -0.023, -10.71], [-3.809, 6.64, -10.654], [-5.868, 3.37, -10.643], [-7.737, 0.059, -10.626], [-5.687, -3.239, -10.597], [-0.1, -0.006, -10.577], [-1.973, 3.393, -10.522], [-3.834, -0.011, -8.313], [-3.819, 6.645, -8.273], [-5.792, 3.335, -8.272], [-7.693, 0.018, -8.262], [-5.727, -3.32, -8.231], [-1.951, 9.976, -8.219], [-1.893, 3.342, -8.178], [-5.755, 1.108, -7.483], [-3.807, -2.218, -7.465], [-7.703, 4.444, -7.464], [-3.854, 4.435, -7.465], [-1.939, 1.106, -7.456], [-7.654, -2.201, -7.457], [-1.921, 7.758, -7.452], [-7.693, -2.221, -5.104], [-1.923, 7.773, -5.104], [-5.77, 1.11, -5.104], [-7.693, 4.442, -5.104], [-1.923, 1.11, -5.104], [-3.846, 4.442, -5.104], [-3.846, -2.221, -5.104], [-5.77, -1.11, -4.318], [-7.693, 2.221, -4.318], [-3.846, 2.221, -4.318], [-5.77, 5.552, -4.318], [-7.693, -4.442, -4.318], [-1.923, 5.552, -4.318], [-1.923, -1.11, -4.318], [-5.77, -1.11, -1.963], [-7.693, 2.221, -1.963], [-3.846, 2.221, -1.963], [-5.77, 5.552, -1.963], [-7.693, -4.442, -1.963], [-1.923, 5.552, -1.963], [-1.923, -1.11, -1.963], [-3.846, 0.0, -1.178], [-5.77, 3.331, -1.178], [-1.923, 3.331, -1.178], [-3.846, 6.662, -1.178], [-5.77, -3.331, -1.178], [-7.693, 0.0, -1.178], [-1.923, 9.993, -1.178], [-3.846, 0.0, 1.178], [-5.77, 3.331, 1.178], [-1.923, 3.331, 1.178], [-3.846, 6.662, 1.178], [-5.77, -3.331, 1.178], [-7.693, 0.0, 1.178], [-1.923, 9.993, 1.178], [-1.923, 1.11, 1.963], [-3.846, 4.442, 1.963], [-7.693, -2.221, 1.963], [-1.923, 7.773, 1.963], [-3.846, -2.221, 1.963], [-5.77, 1.11, 1.963], [-7.693, 4.442, 1.963], [-1.923, 1.11, 4.318], [-3.846, 4.442, 4.318], [-7.693, -2.221, 4.318], [-1.923, 7.773, 4.318], [-3.846, -2.221, 4.318], [-5.77, 1.11, 4.318], [-7.693, 4.442, 4.318], [-7.693, -4.442, 5.104], [-1.923, 5.552, 5.104], [-5.77, -1.11, 5.104], [-7.693, 2.221, 5.104], [-1.923, -1.11, 5.104], [-3.846, 2.221, 5.104], [-5.77, 5.552, 5.104], [-3.887, 2.162, 7.398], [-5.809, -1.096, 7.416], [-7.776, -4.416, 7.447], [-7.701, 2.274, 7.452], [-1.945, -1.134, 7.49], [-1.898, 5.612, 7.496], [-5.873, 5.62, 7.561], [-2.026, 3.36, 8.15], [-0.025, 0.03, 8.214], [-3.881, -0.063, 8.226], [-7.626, 0.092, 8.275], [-5.939, -3.262, 8.294], [-5.734, 3.215, 8.344], [-3.789, 6.692, 8.399], [-5.062, 5.041, 9.756], [-2.615, 3.336, 10.393], [-6.665, 0.648, 10.407], [-9.338, 3.355, 10.523], [-4.266, 0.014, 10.548], [-6.646, -3.086, 10.576], [-4.85, 2.368, 10.65], [-3.706, 6.903, 10.872], [-7.516, 2.39, 11.713], [-6.069, -1.163, 11.858], [-6.017, 4.236, 11.948], [-0.892, 3.573, 11.982], [-3.528, 4.796, 12.038], [-6.692, -5.03, 12.044], [-3.225, -1.536, 12.039], [-8.724, -0.337, 12.067], [-2.503, 8.623, 12.12], [-2.243, 1.165, 12.207], [-4.78, -3.339, 12.253], [-6.541, 0.978, 14.229], [-4.553, 6.572, 14.314], [-5.449, 3.869, 14.266], [-7.464, -1.717, 14.311], [-3.619, 1.59, 14.425], [-0.717, 2.086, 14.375], [-1.785, -0.585, 14.42], [-1.712, 7.135, 14.468], [-5.486, -4.021, 14.417], [-8.426, 3.161, 14.346], [-4.62, -1.147, 14.427], [-2.565, 4.308, 14.489], [-3.318, -0.094, 16.702], [-1.371, 5.456, 16.705], [-7.141, 4.312, 16.622], [-6.219, -0.64, 16.631], [-4.258, 4.918, 16.647], [-0.402, 0.435, 16.655], [-4.255, -2.88, 16.633], [-2.316, 2.655, 16.704], [-8.098, 1.575, 16.657], [-7.178, -3.426, 16.613], [-5.314, 2.135, 16.547], [-3.379, 7.669, 16.638], [-5.88, -2.335, 18.872], [-3.94, 3.276, 18.905], [-1.98, 8.779, 18.973], [-1.075, 3.755, 18.97], [-6.83, 2.7, 18.922], [-2.988, -1.8, 18.949], [-6.846, -5.125, 18.911], [-4.922, 0.49, 18.898], [-2.987, 6.021, 19.004], [-1.995, 0.98, 18.959], [-7.75, -0.116, 18.954], [-5.872, 5.462, 18.912]]}, "structure_relaxed_in_r2scan": {"lattice_angstrom": [[-1.923, 9.993, 0.0], [-7.693, -6.662, 0.0], [-2.519, -2.681, 38.655]], "species": ["Zr", "Zr", "Zr", "Pt", "Pt", "Pt", "Pt", "Pt", "Pt", "Pt", "Pt", "Pt", "Si", "Si", "Si", "Pt", "Pt", "Zr", "Pt", "Zr", "Si", "Pt", "Zr", "Pt", "Pt", "Si", "Si", "Si", "Pt", "Pt", "Pt", "Si", "Si", "Si", "Si", "Si", "Si", "Si", "Si", "Si", "Si", "Si", "Si", "Si", "Si", "Si", "Si", "Si", "Si", "Si", "Si", "Si", "Si", "Si", "Si", "Si", "Si", "Si", "Si", "Si", "Si", "Si", "Si", "Si", "Si", "Si", "Si", "Si", "Si", "Si", "Si", "Si", "Si", "Si", "Si", "Si", "Si", "Si", "Si", "Si", "Si", "Si", "Si", "Si", "Si", "Si", "Si", "Si", "Si", "Si", "Si", "Si", "Si", "Si", "Si", "Si", "Si", "Si", "Si", "Si", "Si", "Si", "Si", "Si", "Si", "Si", "Si", "Si", "Si", "Si", "Si", "Si", "Si", "Si", "Si", "Si", "Si", "Si", "Si", "Si", "Si", "Si", "Si", "Si", "Si", "Si", "Si", "Si", "Si", "Pt", "Si", "Si", "Si", "Si", "Si", "Pt", "Si", "Pt", "Pt", "Si", "Pt", "Pt", "Pt", "Pt", "Zr", "Pt", "Zr", "Si", "Pt", "Pt", "Pt", "Pt", "Pt", "Pt", "Pt", "Pt", "Pt", "Zr", "Zr", "Zr", "Pt", "Pt", "Pt", "Pt", "Pt", "Pt", "Pt", "Pt", "Pt", "Zr", "Zr", "Zr", "Pt", "Pt", "Pt", "Pt", "Pt", "Pt", "Pt", "Pt", "Pt", "Zr", "Zr", "Zr"], "cartesian_positions_angstrom": [[-2.138, 1.305, -17.578], [-7.965, 0.279, -17.448], [-6.026, 5.736, -17.359], [-5.051, 0.681, -17.44], [-6.967, -4.727, -17.551], [-1.262, 4.262, -17.498], [-3.226, 6.384, -17.664], [-6.761, 2.987, -17.506], [-3.992, 3.549, -17.546], [-3.149, -1.467, -17.575], [-5.996, -1.994, -17.362], [-2.017, 9.295, -17.641], [-7.616, -1.932, -15.457], [-3.117, 8.112, -15.963], [-6.075, 1.436, -15.258], [-0.931, 2.494, -15.342], [-3.597, 1.541, -15.238], [-8.266, 3.432, -15.298], [-5.858, -3.704, -15.055], [-3.048, 5.433, -15.176], [-1.712, 0.238, -14.618], [-5.261, 3.807, -15.047], [-4.373, -1.219, -15.008], [-8.589, 0.676, -14.863], [-4.105, 7.837, -13.805], [-5.738, 5.898, -13.855], [-3.439, 3.102, -13.494], [-7.372, -4.726, -13.394], [-6.554, -0.542, -13.743], [-9.608, 2.868, -13.069], [-1.432, 4.467, -13.425], [-1.974, -1.189, -11.487], [-1.93, 5.575, -11.391], [-5.806, 5.586, -11.472], [-7.833, 2.256, -11.453], [-5.776, -1.053, -11.529], [-3.83, 2.307, -11.316], [-7.699, -4.343, -11.129], [-3.844, 0.024, -10.705], [-3.875, 6.635, -10.619], [-5.866, 3.356, -10.716], [-7.7, 0.05, -10.657], [-5.72, -3.224, -10.601], [-0.073, 0.04, -10.522], [-1.962, 3.423, -10.444], [-3.852, 0.008, -8.308], [-3.852, 6.639, -8.252], [-5.809, 3.33, -8.318], [-7.688, 0.013, -8.276], [-5.751, -3.296, -8.242], [-1.97, 9.972, -8.185], [-1.927, 3.344, -8.129], [-5.769, 1.118, -7.488], [-3.83, -2.203, -7.464], [-7.709, 4.45, -7.48], [-3.891, 4.434, -7.456], [-1.956, 1.106, -7.444], [-7.678, -2.196, -7.449], [-1.928, 7.743, -7.458], [-7.693, -2.221, -5.104], [-1.923, 7.773, -5.104], [-5.77, 1.11, -5.104], [-7.693, 4.442, -5.104], [-1.923, 1.11, -5.104], [-3.846, 4.442, -5.104], [-3.846, -2.221, -5.104], [-5.77, -1.11, -4.318], [-7.693, 2.221, -4.318], [-3.846, 2.221, -4.318], [-5.77, 5.552, -4.318], [-7.693, -4.442, -4.318], [-1.923, 5.552, -4.318], [-1.923, -1.11, -4.318], [-5.77, -1.11, -1.963], [-7.693, 2.221, -1.963], [-3.846, 2.221, -1.963], [-5.77, 5.552, -1.963], [-7.693, -4.442, -1.963], [-1.923, 5.552, -1.963], [-1.923, -1.11, -1.963], [-3.846, 0.0, -1.178], [-5.77, 3.331, -1.178], [-1.923, 3.331, -1.178], [-3.846, 6.662, -1.178], [-5.77, -3.331, -1.178], [-7.693, 0.0, -1.178], [-1.923, 9.993, -1.178], [-3.846, 0.0, 1.178], [-5.77, 3.331, 1.178], [-1.923, 3.331, 1.178], [-3.846, 6.662, 1.178], [-5.77, -3.331, 1.178], [-7.693, 0.0, 1.178], [-1.923, 9.993, 1.178], [-1.923, 1.11, 1.963], [-3.846, 4.442, 1.963], [-7.693, -2.221, 1.963], [-1.923, 7.773, 1.963], [-3.846, -2.221, 1.963], [-5.77, 1.11, 1.963], [-7.693, 4.442, 1.963], [-1.923, 1.11, 4.318], [-3.846, 4.442, 4.318], [-7.693, -2.221, 4.318], [-1.923, 7.773, 4.318], [-3.846, -2.221, 4.318], [-5.77, 1.11, 4.318], [-7.693, 4.442, 4.318], [-7.693, -4.442, 5.104], [-1.923, 5.552, 5.104], [-5.77, -1.11, 5.104], [-7.693, 2.221, 5.104], [-1.923, -1.11, 5.104], [-3.846, 2.221, 5.104], [-5.77, 5.552, 5.104], [-3.873, 2.207, 7.436], [-5.747, -1.137, 7.423], [-7.74, -4.42, 7.476], [-7.621, 2.272, 7.451], [-1.915, -1.13, 7.45], [-1.889, 5.586, 7.483], [-5.712, 5.517, 7.571], [-2.005, 3.364, 8.244], [0.016, -0.008, 8.162], [-3.838, -0.043, 8.222], [-7.61, 0.046, 8.2], [-5.817, -3.34, 8.276], [-5.71, 3.286, 8.446], [-3.797, 6.688, 8.291], [-6.367, 5.447, 10.26], [-2.659, 3.392, 10.52], [-6.726, 0.499, 10.348], [-9.383, 3.115, 10.461], [-4.347, -0.075, 10.522], [-6.623, -3.295, 10.507], [-4.929, 2.305, 10.603], [-3.886, 6.809, 10.669], [-7.684, 2.064, 11.721], [-6.134, -1.335, 11.777], [-6.226, 3.811, 12.072], [-0.826, 3.42, 11.993], [-4.023, 4.776, 11.828], [-6.756, -5.309, 12.009], [-3.321, -1.603, 11.985], [-8.94, -0.597, 11.824], [-2.643, 8.429, 12.047], [-2.247, 1.034, 12.176], [-4.846, -3.398, 12.341], [-6.593, 0.907, 14.263], [-4.678, 6.468, 14.225], [-5.542, 3.718, 14.317], [-7.507, -1.857, 14.278], [-3.666, 1.496, 14.372], [-0.777, 1.954, 14.36], [-1.849, -0.706, 14.372], [-1.742, 6.938, 14.305], [-5.577, -4.201, 14.396], [-8.553, 3.032, 14.318], [-4.723, -1.196, 14.344], [-2.662, 4.204, 14.239], [-3.39, -0.174, 16.617], [-1.428, 5.312, 16.59], [-7.245, 4.186, 16.61], [-6.276, -0.755, 16.585], [-4.283, 4.799, 16.559], [-0.489, 0.299, 16.625], [-4.339, -2.968, 16.56], [-2.374, 2.582, 16.62], [-8.229, 1.42, 16.619], [-7.241, -3.546, 16.584], [-5.374, 1.998, 16.533], [-3.4, 7.524, 16.516], [-5.95, -2.436, 18.838], [-4.013, 3.161, 18.838], [-2.067, 8.669, 18.933], [-1.135, 3.653, 18.923], [-6.92, 2.537, 18.833], [-3.041, -1.844, 18.79], [-6.942, -5.271, 18.892], [-4.946, 0.34, 18.876], [-2.996, 5.88, 18.847], [-2.086, 0.934, 18.902], [-7.803, -0.24, 18.888], [-5.924, 5.384, 18.765]]}}], "notes_on_the_results": {"notes": ["in 3 of its 4 cells the two crystals have mixed, so the interface isn't abrupt: the barrier there is that of the mixed layer found, and not of the contact's own crystal and face, and the interface energy includes the heat of that reaction, as far as this thin cell and short search let it go", "the search could add or remove atoms at the chemical potentials given, as if from a reservoir, and the interface energy includes what that gained; had the two crystals been their only source, with pure elements left over, the same cells would give 0.82 J/m², or less if those elements reacted in turn"]}, "run_times": ["structure search with the learned potential PET-MAD, 4 runs (182 to 222 atoms): 670 to 936 s each on 16 vCPUs (AMD EPYC, Intel Xeon).", "r²SCAN relaxation in our DFT code, 4 runs (182 to 222 atoms): 324 to 1,013 s each on 16 vCPUs (AMD EPYC).", "r²SCAN single point in our DFT code (182 atoms): 494 s on 16 vCPUs (AMD EPYC).", "r²SCAN single point in our DFT code, 2 runs (184 atoms): 270 to 302 s each on 16 vCPUs (AMD EPYC).", "r²SCAN single point in our DFT code (222 atoms): 220 s on 60 vCPUs (AMD EPYC)."]}